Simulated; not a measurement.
{"formula": "LiCl", "space_group": "P6_3mc", "property": "band gap", "method": {"name": "HSE06, without phonons or spin–orbit coupling, but for the values that name the coupling", "program": "dft"}, "values": {"band_gap_eV": 7.35, "gap_type": "direct", "valence_top_at": "Γ", "conduction_bottom_at": "Γ", "least_direct_gap_eV": 7.35, "band_gap_with_spin_orbit_eV": 7.33}, "measured": ["Measured on LiCl (NaCl structure, Fm-3m): band gap 9.5 eV (approximate value).", "Measured on LiCl (phase not stated): band gap 9.4 eV (minimum gap).", "Measured on LiCl (NaCl structure, Fm-3m): band gap 9.4 eV.", "Measured on LiCl (NaCl structure, Fm-3m): band gap 9.3 eV.", "Measured on LiCl (Fm-3m): optical gap 8.6 eV (lowest absorption peak)."], "structure": {"cell": {"a": 3.895, "c": 6.227}, "sites": [["Li", "2b", "1/3", "2/3", 0], ["Cl", "2b", "1/3", "2/3", 0.3811]], "relaxed_in": "r²SCAN", "starting_structure": "a calculated one from the Materials Cloud three-dimensional crystals database, as copied in the data set Massive Atomic Diversity"}, "ground_state": {"method": "r²SCAN", "program": "dft", "energy_above_hull_meV_per_atom": 0, "band_gap_eV": 6.68, "magnetic_order": "none"}, "notes_on_the_results": {"notes": ["The gap with spin–orbit coupling is HSE06's, less the 0.02 eV that the coupling takes from the gap in r²SCAN on this structure."], "on_the_method": {"known_error": "In our tests on 19 halides to which it gave over 6 eV, HSE06 was 2 eV narrower than the measured gap on average."}}, "run_times": {"this_property": ["HSE06 single point with band energies (4 atoms, 75 k-points, bands at 3 k-points): 6 s on 16 vCPUs (AMD EPYC).", "r²SCAN+SOC single point with band energies (4 atoms, 144 k-points, with a search for the band edges over many further k-points): 12 s on 4 vCPUs (AMD EPYC).", "Together these used 2.4 vCPU-minutes.", "Of these, the runs added for a study of the band edges with spin–orbit coupling (methods run: r²SCAN+SOC) used 48 vCPU-seconds.", "A calculation may also rest on runs that weren't added for it."]}}